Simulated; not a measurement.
{"formula": "C14H14CdCl2N2O4", "space_group": "P-1", "property": "band gap under pressure", "method": {"name": "r²SCAN+rVV10, from cells of slightly less and more volume with the shape and atoms relaxed, at 0 K", "program": "dft", "known_error": "In our tests of r²SCAN on nine mostly stiff crystals without moments, the gap's dE/d ln V was on average 1.0 eV from the measured one and its dE/dP 7 meV per GPa, though a soft crystal's error per GPa can be many times that."}, "notes": ["Its molecules, chains or layers are only weakly bound to one another, so the modulus, and any slope per GPa, is rough.", "The remaining notes are on the crystal's structure and ground state.", "The gap in r²SCAN+rVV10 is typically 20 to 30% too narrow, by our tests."], "structure": {"cell": {"a": 6.294, "b": 7.398, "c": 17.153, "alpha": 96.33, "beta": 97.12, "gamma": 103.91}, "sites": [["N", "2i", 0.1372, 0.3239, 0.4124], ["N", "2i", 0.2991, 0.8787, 0.3308], ["H", "2i", -0.0253, 0.305, 0.4189], ["H", "2i", 0.074, 0.5292, 0.8344], ["H", "2i", -0.0057, 0.9261, 0.2172], ["H", "2i", 0.0699, 0.0626, 0.0944], ["H", "2i", 0.1577, 0.6358, 0.7062], ["H", "2i", 0.1583, 0.7717, 0.322], ["H", "2i", 0.2287, 0.4186, 0.4595], ["H", "2i", 0.2321, 0.6585, 0.0274], ["H", "2i", 0.238, 0.8839, 0.839], ["H", "2i", 0.3112, 1.0135, 0.7138], ["H", "2i", 0.3758, 0.2837, 0.9597], ["H", "2i", 0.4275, 0.828, 0.3529], ["H", "2i", 0.3833, 0.4586, 0.756], ["H", "2i", 0.4662, 0.5676, 0.6283], ["Cd", "2i", 0.238, 0.0499, 0.4472], ["C", "2i", 0.0118, 0.4023, 0.2823], ["C", "2i", 0.0585, 0.4618, 0.2108], ["C", "2i", 0.1633, 0.9727, 0.2056], ["C", "2i", 0.1825, 0.3894, 0.3399], ["C", "2i", 0.2051, 0.0474, 0.1368], ["C", "2i", 0.2775, 0.5101, 0.1969], ["C", "2i", 0.3385, 0.9529, 0.2597], ["C", "2i", 0.3385, 0.5781, 0.1228], ["C", "2i", 0.4045, 0.9232, 0.8252], ["C", "2i", 0.4016, 0.4398, 0.3262], ["C", "2i", 0.4226, 0.1009, 0.1211], ["C", "2i", 0.4448, 0.9944, 0.7559], ["C", "2i", 0.4475, 0.4995, 0.2553], ["C", "2i", 0.4812, 0.1875, 0.0508], ["O", "2i", 0.1735, 0.599, 0.0735], ["O", "2i", 0.3156, 0.2171, 0.0038], ["O", "2i", 0.3246, 0.7699, 0.9611], ["O", "2i", 0.4671, 0.3875, 0.8893], ["Cl", "2i", 0.1626, 0.172, 0.5891], ["Cl", "2i", 0.3498, 0.7611, 0.515]], "relaxed_in": "r²SCAN+rVV10", "starting_structure": "a measured one from the Crystallography Open Database"}, "values": {"gap_slope_with_pressure_meV_per_GPa": -139, "gap_slope_with_log_volume_eV": 1.94, "least_direct_gap_slope_with_log_volume_eV": 1.52, "hydrostatic_bulk_modulus_GPa": 13.9}, "ground_state": {"method": "r²SCAN+rVV10", "program": "dft", "energy_above_hull_meV_per_atom": 154, "band_gap_eV": 3.13, "magnetic_order": "none"}, "notes_on_the_results": {"notes": ["With 2% less and more volume (steps of 0.02 in ln V), and the shape and atoms relaxed, the pressure changes by +0.31 and −0.25 GPa, which is a bulk modulus of 13.9 GPa. Each 1% of volume changes a by 0.47%, b by 0.32% and c by 0.14%, and the angles too.", "The r²SCAN+rVV10 gap changes by −38 meV when squeezed and by +39 meV when stretched, so dE/d ln V is 1.94 eV and dE/dP is −139.1 meV per GPa.", "The least direct gap changes by −30 meV when squeezed and by +30 meV when stretched, so its dE/d ln V is 1.52 eV and its dE/dP is −108.9 meV per GPa."]}, "run_times": {"this_property": ["r²SCAN+rVV10 relaxation in a fixed cell, 11 runs (74 atoms, 50 k-points): from 39 s (4 steps) to 3.0 min (8 steps) on 16 vCPUs, summing to 20 min.", "r²SCAN+rVV10 single point with band energies, 3 runs (74 atoms, 18 k-points, bands at 49 k-points): 39 to 94 s each on 16 vCPUs, summing to 3.2 min.", "Together these used 6.1 vCPU-hours."]}}